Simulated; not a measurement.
{"formula": "Re2O3Cl7", "space_group": "P2_1/c", "property": "relaxed structure and formation energy", "method": {"name": "r²SCAN+rVV10", "program": "our DFT code", "known_error": "On crystals of molecules or chains in our tests, it missed measured formation enthalpies by 0.07 eV per atom and volumes by 3% on average. Its competing phases and elements may have used any of our builds. Put on one zero, their energies agreed within 0.13 meV per atom in nine of ten, but about one magnetic run in fifty ended in another state."}, "notes": ["The values with spin–orbit coupling rest on a further run, with no atom moved and the spins started along c. All the others leave it out. In our tests on six compounds, our DFT code and VASP differed by 0.01 eV per atom on average in the coupling's effect on the formation energy.", "The hull is built from a list of measured and predicted phases of these elements, in the same method. Most of those were relaxed by a learned potential and then loosely by DFT, which in a few left the potential's cell as it was.", "In our tests the cohesive energies of 22 transition metals missed by 0.4 eV per atom on average, and a compound carries its elements' errors in proportion.", "The cohesive energy is relative to free atoms, and not to free molecules.", "A label such as Re1 counts that element's sites, in the structure's order.", "The formation energy is relative to hcp Re, O₂ molecules and Cl₂ molecules.", "Our list of phases has no other structure of this formula, so none was compared.", "r²SCAN+rVV10 can choose the wrong magnetic order, or give one to a crystal that really has none."], "caution": "Some of these results are doubtful; see the notes after them.", "structure": {"cell": {"a": 6.176, "b": 10.707, "c": 16.671, "beta": 105.79}, "sites": [["Re", "4e", 0.0229, 0.0877, 0.1934], ["Re", "4e", 0.1713, 0.1624, 0.5354], ["O", "4e", 0.0291, 0.0231, 0.7451], ["O", "4e", 0.0992, 0.2383, 0.1047], ["O", "4e", 0.3903, 0.23, 0.5115], ["Cl", "4e", 0.1016, 0.7318, 0.0747], ["Cl", "4e", 0.177, 0.5211, 0.945], ["Cl", "4e", 0.2025, 0.5258, 0.4336], ["Cl", "4e", 0.2486, 0.7297, 0.3], ["Cl", "4e", 0.2755, 0.2117, 0.2866], ["Cl", "4e", 0.3237, 0.5011, 0.6586], ["Cl", "4e", 0.3658, 0.0335, 0.6369]], "relaxed_in": "r²SCAN+rVV10", "before_relaxation": {"source": "a calculated one from the Materials Project", "space_group": "P2_1/c", "cell": {"a": 6.304, "b": 11.1, "c": 17.158, "beta": 106.56}, "sites": [["Re", "4e", 0.0213, 0.0845, 0.1907], ["Re", "4e", 0.1672, 0.1605, 0.5319], ["O", "4e", 0.0328, 0.0223, 0.7477], ["O", "4e", 0.1012, 0.2364, 0.0983], ["O", "4e", 0.3844, 0.2227, 0.505], ["Cl", "4e", 0.1052, 0.7231, 0.0788], ["Cl", "4e", 0.1699, 0.5248, 0.9464], ["Cl", "4e", 0.2034, 0.5241, 0.4339], ["Cl", "4e", 0.2428, 0.7251, 0.3056], ["Cl", "4e", 0.2737, 0.2052, 0.2812], ["Cl", "4e", 0.3161, 0.5029, 0.6578], ["Cl", "4e", 0.3675, 0.0399, 0.6338]]}}, "values": {"formation_energy_eV_per_atom": -1.128, "energy_above_hull_meV_per_atom": 0, "cohesive_energy_eV_per_atom": 3.94, "band_gap_eV": 0.72, "gap_is_direct": true, "least_direct_gap_eV": 0.72, "density_g_per_cm3": 4.19, "volume_Å3_per_atom": 22.1, "magnetic_order": "antiferromagnetic", "kind_of_order_is_decided_in_this_method": true, "net_moment_μB_per_formula_unit": 0.0, "formation_energy_with_spin_orbit_eV_per_atom": -1.116, "band_gap_with_spin_orbit_eV": 0.67, "dimensions_of_bonding": 0, "is_polar": false, "nearest_neighbours_Å": {"Re–O": 1.66, "Re–Cl": 2.25}, "neighbours": {"Re1": "2 O at 1.66 and 2.32 Å and 4 Cl (2 at 2.29 and 2 at 2.30 Å) [ReO₂Cl₄ octahedron, uneven bonds, angles 78 to 102°]", "Re2": "2 O at 1.67 and 1.72 Å (105° apart) and 4 Cl at 2.25 to 2.72 Å [ReO₂Cl₄ octahedron, uneven bonds, angles 77 to 105°]", "O1 and O3": "1 Re at 1.66 to 1.67 Å", "O2": "2 Re at 1.72 and 2.32 Å (174° apart)", "Cl1, Cl3, Cl4, Cl5, Cl6 and Cl7": "1 Re at 2.25 to 2.30 Å", "Cl2": "2 Re at 2.48 and 2.72 Å (103° apart)"}, "lowest_mixture_of_other_formulas": [{"formula": "ReOCl4", "space_group": "P2_1/c", "share_of_atoms": 0.5, "formation_energy_eV_per_atom": -1.069, "structure_is_from": "the Materials Project"}, {"formula": "ReO2Cl3", "space_group": "Pnnm", "share_of_atoms": 0.5, "formation_energy_eV_per_atom": -1.168, "structure_is_from": "the Materials Project"}], "energy_above_that_mixture_meV_per_atom": -10}, "notes_on_the_results": {"notes": ["DFT reaches this structure both by itself and after a learned potential has taken the relaxation's first steps. No distortion of lower symmetry was looked for, except any that an order of spins or orbitals brings, so the crystal may be unstable against one.", "Through its 2 O and 4 Cl, Re1 shares a corner with 1 Re (Re–O–Re 174°). Through its 2 O and 4 Cl, Re2 shares an edge with 1 Re, and a corner with 1 Re (Re–O–Re 174°).", "The strongest bonds, judged by their lengths, form separate Re₄O₆Cl₁₄ groups, and the shortest contact between those is O–Cl at 3.08 Å.", "The relaxed crystal is itself among the listed phases, one from the Materials Project, and the Materials Project or the COD lists a sample in its space group.", "The band gap is direct, at a point near k = (0.4, 0, 0.02). The conduction bands are as low at a point near k = (0.22, 0, 0.1), to within 0.01 eV. Here k is in the reciprocal axes of the conventional cell.", "Where a spin is spread over several atoms, as here, the gap in r²SCAN+rVV10 was typically about half of HSE06's in our tests."]}, "run_times": {"relaxation_and_ground_state": ["The learned potential PET-MAD, first guess at the structure, which DFT may not use (48 atoms): 17 s on 4 vCPUs (AMD EPYC).", "Our DFT code, r²SCAN+rVV10 single point, 20 runs: from 14 s (48 atoms, 16 k-points, light settings) to 87 s (96 atoms, 8 k-points, spin-polarised, light settings) on 16 vCPUs, summing to 13 min.", "Our DFT code, r²SCAN+rVV10 relaxation, 5 runs (48 atoms, spin-polarised): from 57 s to 3.9 min (both of those: 40 k-points, 2 steps) on 16 vCPUs (Intel Xeon), summing to 12 min.", "Our DFT code, r²SCAN+rVV10 single point with band energies, 3 runs (48 atoms, spin-polarised): from 72 s (16 k-points, bands at 15 k-points) to 4.1 min (40 k-points, bands at 62 k-points) on 16 vCPUs (Intel Xeon), summing to 7.8 min.", "Our DFT code, r²SCAN+rVV10+SOC single point with band energies (48 atoms, 16 k-points, bands at 15 k-points): 5.0 min on 16 vCPUs (Intel Xeon).", "Together these used 10 vCPU-hours."]}}